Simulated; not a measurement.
{"series": "Responses to fields and strains: Hf0.5Zr0.5O2 with 2 Ga on cation sites and 1 anion vacancy, in a cell of 32 formula units, as a (111) film", "what_changes": "the strain", "about": "These values are gathered from the members' own records, and the series may have further members that aren't given here. A pair of members is compared in the methods that have both. The methods disagree on it if two put it in opposite orders, each by more than any stated margin, and it's otherwise too close to tell if one is within that margin. Signs are counted likewise. A percentage is null where the mean size is within the margin. Agreement between methods doesn't show that they're right.", "quantities": [{"quantity": "the polar phase's static permittivity normal to the film", "methods_and_checks": ["DFT, for one domain at 0 K, from structures that the learned potential PET-MAD proposed. Each functional has its own relaxations. Against measurements, the static permittivity of stress-free cells in r²SCAN+rVV10 had errors of −31 to +145% (8 values) in HfO2 and its alloys and −11 to +27% (6 values) in ZrO2 and its alloys."], "members": [{"member": "-3%", "note": "No value in r²SCAN+rVV10. It relaxed to a structure nearer to the tetragonal phase."}, {"member": "-2%", "note": "No value in r²SCAN+rVV10. It relaxed to a structure nearer to the tetragonal phase."}, {"member": "-1%", "r²SCAN+rVV10": 26.8, "r²SCAN": 28.5, "PBEsol": 28.8, "LDA": 26.6}, {"member": "0%", "r²SCAN+rVV10": 25.4, "r²SCAN": 26.2, "PBEsol": 26.7, "LDA": 25.5}, {"member": "1%", "r²SCAN+rVV10": 25.1, "r²SCAN": 25.9, "PBEsol": 26.2, "LDA": 25.0}, {"member": "2%", "r²SCAN+rVV10": 27.0, "r²SCAN": 34.6, "PBEsol": 28.0, "LDA": 26.1}, {"member": "3%", "note": "No value in r²SCAN+rVV10. It distorted past our own limits for counting it as that phase, or changed its variant."}], "agreement": {"margin": 0.3, "all methods": {"on_each_member's_sign": {"agree": 4, "disagree": 0}, "on_each_pair's_order": {"agree": 4, "disagree": 1, "too_close_to_tell": 1}}, "r²SCAN against r²SCAN+rVV10": {"on_each_member's_sign": {"agree": 4, "disagree": 0}, "on_each_pair's_order": {"agree": 4, "disagree": 0, "too_close_to_tell": 2}, "mean_difference": 2.72, "mean_absolute_difference_as_percent_of_the_mean_size": 10.5, "mean_absolute_difference_in_changes_between_members_as_percent_of_their_mean_size": 300.0}, "PBEsol against r²SCAN+rVV10": {"on_each_member's_sign": {"agree": 4, "disagree": 0}, "on_each_pair's_order": {"agree": 4, "disagree": 0, "too_close_to_tell": 2}, "mean_difference": 1.35, "mean_absolute_difference_as_percent_of_the_mean_size": 5.2, "mean_absolute_difference_in_changes_between_members_as_percent_of_their_mean_size": 45.1}, "LDA against r²SCAN+rVV10": {"on_each_member's_sign": {"agree": 4, "disagree": 0}, "on_each_pair's_order": {"agree": 4, "disagree": 0, "too_close_to_tell": 2}, "mean_difference": -0.275, "mean_absolute_difference_as_percent_of_the_mean_size": 1.2, "mean_absolute_difference_in_changes_between_members_as_percent_of_their_mean_size": 43.7}}}, {"quantity": "the polar phase's e33, in C/m²", "methods_and_checks": ["DFT, for one domain at 0 K, from structures that the learned potential PET-MAD proposed. Each functional has its own relaxations. Signs are for an axis along the polarisation, as counted from the fluorite structure. This quantity wasn't checked against measurements in HfO2 or ZrO2."], "members": [{"member": "-3%", "note": "No value in r²SCAN+rVV10. It relaxed to a structure nearer to the tetragonal phase."}, {"member": "-2%", "note": "No value in r²SCAN+rVV10. It relaxed to a structure nearer to the tetragonal phase."}, {"member": "-1%", "r²SCAN+rVV10": -1.65, "r²SCAN": -1.56, "PBEsol": -1.56, "LDA": -1.71}, {"member": "0%", "r²SCAN+rVV10": -1.29, "r²SCAN": -1.18, "PBEsol": -1.23, "LDA": -1.29}, {"member": "1%", "r²SCAN+rVV10": -1.22, "r²SCAN": -1.18, "PBEsol": -1.18, "LDA": -1.24}, {"member": "2%", "r²SCAN+rVV10": -1.42, "r²SCAN": -2.71, "PBEsol": -1.39, "LDA": -1.28}, {"member": "3%", "note": "No value in r²SCAN+rVV10. It distorted past our own limits for counting it as that phase, or changed its variant."}], "agreement": {"margin": 0.015, "all methods": {"on_each_member's_sign": {"agree": 4, "disagree": 0}, "on_each_pair's_order": {"agree": 3, "disagree": 1, "too_close_to_tell": 2}}, "r²SCAN against r²SCAN+rVV10": {"on_each_member's_sign": {"agree": 4, "disagree": 0}, "on_each_pair's_order": {"agree": 4, "disagree": 1, "too_close_to_tell": 1}, "mean_difference": -0.263, "mean_absolute_difference_as_percent_of_the_mean_size": 27.4, "mean_absolute_difference_in_changes_between_members_as_percent_of_their_mean_size": 299.3}, "PBEsol against r²SCAN+rVV10": {"on_each_member's_sign": {"agree": 4, "disagree": 0}, "on_each_pair's_order": {"agree": 6, "disagree": 0}, "mean_difference": 0.055, "mean_absolute_difference_as_percent_of_the_mean_size": 3.9, "mean_absolute_difference_in_changes_between_members_as_percent_of_their_mean_size": 14.1}, "LDA against r²SCAN+rVV10": {"on_each_member's_sign": {"agree": 4, "disagree": 0}, "on_each_pair's_order": {"agree": 5, "disagree": 0, "too_close_to_tell": 1}, "mean_difference": 0.015, "mean_absolute_difference_as_percent_of_the_mean_size": 3.9, "mean_absolute_difference_in_changes_between_members_as_percent_of_their_mean_size": 43.7}}}, {"quantity": "the polar phase's d33 with its plane clamped, in pm/V", "methods_and_checks": ["DFT, for one domain at 0 K, from structures that the learned potential PET-MAD proposed. Each functional has its own relaxations. Signs are for an axis along the polarisation, as counted from the fluorite structure. This quantity wasn't checked against measurements in HfO2 or ZrO2."], "members": [{"member": "-3%", "note": "No value in r²SCAN+rVV10. It relaxed to a structure nearer to the tetragonal phase."}, {"member": "-2%", "note": "No value in r²SCAN+rVV10. It relaxed to a structure nearer to the tetragonal phase."}, {"member": "-1%", "r²SCAN+rVV10": -6.67, "r²SCAN": -9.34, "PBEsol": -6.85, "LDA": -4.7}, {"member": "0%", "r²SCAN+rVV10": -3.23, "r²SCAN": -4.04, "PBEsol": -3.04, "LDA": -2.08}, {"member": "1%", "r²SCAN+rVV10": -1.84, "r²SCAN": -2.27, "PBEsol": -1.68, "LDA": -0.99}, {"member": "2%", "note": "Its own record lists a doubt. The polar phase's softest strain has a modulus of 91 GPa in r²SCAN+rVV10, 55 GPa in r²SCAN, 87 GPa in PBEsol and 93 GPa in LDA, so the constants d that involve it are uncertain.", "r²SCAN+rVV10": -0.47, "r²SCAN": 3.35, "PBEsol": -0.39, "LDA": 0.11}, {"member": "3%", "note": "No value in r²SCAN+rVV10. It distorted past our own limits for counting it as that phase, or changed its variant."}], "agreement": {"margin": 0.05, "all methods": {"on_each_member's_sign": {"agree": 3, "disagree": 1}, "on_each_pair's_order": {"agree": 6, "disagree": 0}}, "r²SCAN against r²SCAN+rVV10": {"on_each_member's_sign": {"agree": 3, "disagree": 1}, "on_each_pair's_order": {"agree": 6, "disagree": 0}, "mean_difference": -0.0225, "mean_absolute_difference_as_percent_of_the_mean_size": 63.3, "mean_absolute_difference_in_changes_between_members_as_percent_of_their_mean_size": 99.3}, "PBEsol against r²SCAN+rVV10": {"on_each_member's_sign": {"agree": 4, "disagree": 0}, "on_each_pair's_order": {"agree": 6, "disagree": 0}, "mean_difference": 0.0625, "mean_absolute_difference_as_percent_of_the_mean_size": 5.0, "mean_absolute_difference_in_changes_between_members_as_percent_of_their_mean_size": 6.0}, "LDA against r²SCAN+rVV10": {"on_each_member's_sign": {"agree": 3, "disagree": 1}, "on_each_pair's_order": {"agree": 6, "disagree": 0}, "mean_difference": 1.14, "mean_absolute_difference_as_percent_of_the_mean_size": 37.3, "mean_absolute_difference_in_changes_between_members_as_percent_of_their_mean_size": 22.4}}}, {"quantity": "the tetragonal phase's static permittivity normal to the film, with its fourfold axis at about 55° to the film's normal", "methods_and_checks": ["DFT, for one domain at 0 K, from structures that the learned potential PET-MAD proposed. Each functional has its own relaxations. Against measurements, the static permittivity of stress-free cells in r²SCAN+rVV10 had errors of −31 to +145% (8 values) in HfO2 and its alloys and −11 to +27% (6 values) in ZrO2 and its alloys."], "members": [{"member": "-3%", "note": "In every method the tetragonal cell has distorted with the cell's own period, and only 8 to 23% of the Hf and Zr that could have eight bonds keep them. That can halve its permittivity.", "r²SCAN+rVV10": 28.9, "r²SCAN": 23.7, "PBEsol": 25.8, "LDA": 31.1}, {"member": "-2%", "note": "In every method the tetragonal cell has distorted with the cell's own period, and only 27 to 50% of the Hf and Zr that could have eight bonds keep them. That can halve its permittivity. In r²SCAN+rVV10 the tetragonal cell would deform if it were wholly free, so its permittivity is only that of a held cell. The other methods weren't tested for that.", "r²SCAN+rVV10": 39.9, "r²SCAN": 24.0, "PBEsol": 25.2, "LDA": 44.2}, {"member": "-1%", "note": "In every method the tetragonal cell has distorted with the cell's own period, and only 61 to 76% of the Hf and Zr that could have eight bonds keep them. That can halve its permittivity.", "r²SCAN+rVV10": 38.7, "r²SCAN": 36.7, "PBEsol": 41.0, "LDA": 39.3}, {"member": "0%", "note": "In r²SCAN+rVV10, r²SCAN and PBEsol the tetragonal cell has distorted with the cell's own period, and only 69% of the Hf and Zr that could have eight bonds keep them. That can halve its permittivity. The other methods are in a less distorted form. The tetragonal phase's ions don't respond linearly to fields of ±1 MV/cm in r²SCAN+rVV10, so its linear values may hold only for much smaller ones.", "r²SCAN+rVV10": 50.0, "r²SCAN": 45.3, "PBEsol": 57.3, "LDA": 39.9}, {"member": "1%", "note": "In every method the tetragonal cell has distorted with the cell's own period, and only 53 to 61% of the Hf and Zr that could have eight bonds keep them. That can halve its permittivity.", "r²SCAN+rVV10": 33.0, "r²SCAN": 33.4, "PBEsol": 33.5, "LDA": 31.9}, {"member": "2%", "note": "In every method the tetragonal cell has distorted with the cell's own period, and only 53 to 57% of the Hf and Zr that could have eight bonds keep them. That can halve its permittivity.", "r²SCAN+rVV10": 36.1, "r²SCAN": 40.7, "PBEsol": 38.4, "LDA": 32.9}, {"member": "3%", "note": "In every method the tetragonal cell has distorted with the cell's own period, and only 46 to 53% of the Hf and Zr that could have eight bonds keep them. That can halve its permittivity.", "r²SCAN+rVV10": 32.0, "r²SCAN": 32.5, "PBEsol": 33.4, "LDA": 30.5}], "agreement": {"margin": 0.4, "all methods": {"on_each_member's_sign": {"agree": 7, "disagree": 0}, "on_each_pair's_order": {"agree": 12, "disagree": 8, "too_close_to_tell": 1}}, "r²SCAN against r²SCAN+rVV10": {"on_each_member's_sign": {"agree": 7, "disagree": 0}, "on_each_pair's_order": {"agree": 15, "disagree": 5, "too_close_to_tell": 1}, "mean_difference": -3.19, "mean_absolute_difference_as_percent_of_the_mean_size": 12.9, "mean_absolute_difference_in_changes_between_members_as_percent_of_their_mean_size": 92.0}, "PBEsol against r²SCAN+rVV10": {"on_each_member's_sign": {"agree": 7, "disagree": 0}, "on_each_pair's_order": {"agree": 15, "disagree": 5, "too_close_to_tell": 1}, "mean_difference": -0.571, "mean_absolute_difference_as_percent_of_the_mean_size": 12.2, "mean_absolute_difference_in_changes_between_members_as_percent_of_their_mean_size": 92.7}, "LDA against r²SCAN+rVV10": {"on_each_member's_sign": {"agree": 7, "disagree": 0}, "on_each_pair's_order": {"agree": 19, "disagree": 2}, "mean_difference": -1.26, "mean_absolute_difference_as_percent_of_the_mean_size": 8.9, "mean_absolute_difference_in_changes_between_members_as_percent_of_their_mean_size": 66.2}}}, {"quantity": "the monoclinic phase's static permittivity normal to the film, with its long axis (when stress-free) at about 55° to the film's normal, its twofold axis at about 55° to the film's normal and the normal within its acute angle", "methods_and_checks": ["DFT, for one domain at 0 K, from structures that the learned potential PET-MAD proposed. Each functional has its own relaxations. Against measurements, the static permittivity of stress-free cells in r²SCAN+rVV10 had errors of −31 to +145% (8 values) in HfO2 and its alloys and −11 to +27% (6 values) in ZrO2 and its alloys."], "members": [{"member": "-2%", "note": "In every method the monoclinic cell lies 35 to 42% of the way from the pure phase to the tetragonal phase, so its permittivity can be far from an undistorted one's.", "r²SCAN+rVV10": 20.0, "r²SCAN": 19.5, "PBEsol": 20.3}, {"member": "-1%", "note": "In every method the monoclinic cell lies 39 to 43% of the way from the pure phase to the tetragonal phase, so its permittivity can be far from an undistorted one's.", "r²SCAN+rVV10": 25.3, "r²SCAN": 23.3, "PBEsol": 23.8}], "agreement": {"margin": 0.2, "all methods": {"on_each_member's_sign": {"agree": 2, "disagree": 0}, "on_each_pair's_order": {"agree": 1, "disagree": 0}}, "r²SCAN against r²SCAN+rVV10": {"on_each_member's_sign": {"agree": 2, "disagree": 0}, "on_each_pair's_order": {"agree": 1, "disagree": 0}, "mean_difference": -1.25, "mean_absolute_difference_as_percent_of_the_mean_size": 5.5, "mean_absolute_difference_in_changes_between_members_as_percent_of_their_mean_size": 28.3}, "PBEsol against r²SCAN+rVV10": {"on_each_member's_sign": {"agree": 2, "disagree": 0}, "on_each_pair's_order": {"agree": 1, "disagree": 0}, "mean_difference": -0.6, "mean_absolute_difference_as_percent_of_the_mean_size": 4.0, "mean_absolute_difference_in_changes_between_members_as_percent_of_their_mean_size": 34.0}}}, {"quantity": "the monoclinic phase's static permittivity normal to the film, with its long axis (when stress-free) at about 55° to the film's normal, its twofold axis at about 55° to the film's normal and the normal within its obtuse angle", "methods_and_checks": ["DFT, for one domain at 0 K, from structures that the learned potential PET-MAD proposed. Each functional has its own relaxations. Against measurements, the static permittivity of stress-free cells in r²SCAN+rVV10 had errors of −31 to +145% (8 values) in HfO2 and its alloys and −11 to +27% (6 values) in ZrO2 and its alloys."], "members": [{"member": "2%", "r²SCAN+rVV10": 23.4, "r²SCAN": 22.0, "PBEsol": 22.4, "LDA": 20.7}, {"member": "3%", "r²SCAN+rVV10": 20.8, "r²SCAN": 20.4, "PBEsol": 21.0, "LDA": 20.9}], "agreement": {"margin": 0.2, "all methods": {"on_each_member's_sign": {"agree": 2, "disagree": 0}, "on_each_pair's_order": {"agree": 0, "disagree": 0, "too_close_to_tell": 1}}, "r²SCAN against r²SCAN+rVV10": {"on_each_member's_sign": {"agree": 2, "disagree": 0}, "on_each_pair's_order": {"agree": 1, "disagree": 0}, "mean_difference": -0.9, "mean_absolute_difference_as_percent_of_the_mean_size": 4.1, "mean_absolute_difference_in_changes_between_members_as_percent_of_their_mean_size": 38.5}, "PBEsol against r²SCAN+rVV10": {"on_each_member's_sign": {"agree": 2, "disagree": 0}, "on_each_pair's_order": {"agree": 1, "disagree": 0}, "mean_difference": -0.4, "mean_absolute_difference_as_percent_of_the_mean_size": 2.7, "mean_absolute_difference_in_changes_between_members_as_percent_of_their_mean_size": 46.2}, "LDA against r²SCAN+rVV10": {"on_each_member's_sign": {"agree": 2, "disagree": 0}, "on_each_pair's_order": {"agree": 0, "disagree": 0, "too_close_to_tell": 1}, "mean_difference": -1.3, "mean_absolute_difference_as_percent_of_the_mean_size": 6.3, "mean_absolute_difference_in_changes_between_members_as_percent_of_their_mean_size": 107.7}}}]}